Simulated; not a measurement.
{"formula": "YSc3Ni2", "space_group": "C2/m", "property": "relaxed structure and formation energy", "method": {"name": "r²SCAN", "program": "dft", "known_error": "On alloys and other crystals with few anions or none in our tests, it missed measured formation enthalpies by 0.05 eV per atom and volumes by 1.5% on average. Its competing phases and elements may have used any of our builds. Put on one zero, their energies agreed within 0.13 meV per atom in nine of ten, but about one magnetic run in fifty ended in another state."}, "notes": ["A learned potential took the relaxation's first steps, and DFT finished it. No distortion of lower symmetry was looked for, except any that an order of spins or orbitals brings, so the crystal may be unstable against one.", "The hull is built from a list of measured and predicted phases of these elements, in the same method. Most of those were relaxed by a learned potential and then loosely by DFT, which in a few left the potential's cell as it was.", "In our tests the cohesive energies of 22 transition metals missed by 0.4 eV per atom on average, and a compound carries its elements' errors in proportion.", "The states at the Fermi level are averaged over about 0.1 eV.", "A label such as Sc1 counts that element's sites, in the structure's order.", "The formation energy is relative to hcp Y (ferromagnetic in r²SCAN, unlike the real metal; the moments lower that metal by about 40 meV per Y atom), hcp Sc (ferromagnetic in r²SCAN, unlike the real metal; the moments lower that metal by about 40 meV per Sc atom) and ferromagnetic fcc Ni."], "structure": {"cell": {"a": 14.349, "b": 4.717, "c": 7.702, "beta": 113.48}, "sites": [["Y", "4i", 0.1349, 0, 0.2174], ["Sc", "4i", 0.0686, 0, 0.7309], ["Sc", "4i", 0.3154, 0, 0.0104], ["Sc", "4i", 0.3748, 0, 0.4905], ["Ni", "4i", 0.2224, 0, 0.6272], ["Ni", "4i", 0.4982, 0, 0.8465]], "relaxed_in": "r²SCAN", "before_relaxation": {"source": "a calculated one from the Alexandria database", "space_group": "C2/m", "cell": {"a": 14.49, "b": 4.722, "c": 7.728, "beta": 113.83}, "sites": [["Y", "4i", 0.135, 0, 0.2147], ["Sc", "4i", 0.068, 0, 0.7307], ["Sc", "4i", 0.3134, 0, 0.0127], ["Sc", "4i", 0.3752, 0, 0.4901], ["Ni", "4i", 0.2221, 0, 0.6272], ["Ni", "4i", 0.4996, 0, 0.845]]}}, "values": {"formation_energy_eV_per_atom": -0.224, "energy_above_hull_meV_per_atom": 100, "cohesive_energy_eV_per_atom": 4.48, "band_gap_eV": 0.0, "states_at_fermi_level_per_eV_per_atom": 0.72, "unenhanced_sommerfeld_coefficient_mJ_per_K2_per_mol_of_atoms": 1.7, "density_g_per_cm3": 4.74, "volume_Å3_per_atom": 19.92, "magnetic_order": "none", "dimensions_of_bonding": 3, "is_polar": false, "nearest_neighbours_Å": {"Ni–Ni": 2.35, "Sc–Ni": 2.45, "Y–Ni": 2.89}, "neighbours": {"Y": "5 Ni (1 at 2.89, 2 at 2.95 and 2 at 3.04 Å) and 8 Sc at 3.10 to 3.54 Å", "Sc1": "3 Ni (1 at 2.63 and 2 at 2.84 Å), 2 Y at 3.10 and 3.48 Å and 8 Sc at 3.11 to 3.55 Å", "Sc2": "2 Ni at 2.45 and 2.71 Å, 6 Sc at 2.98 to 3.45 Å and 3 Y (2 at 3.19 and 1 at 3.54 Å) [1 more Ni at 3.33 Å]", "Sc3": "4 Ni (1 at 2.60, 2 at 2.71 and 1 at 2.78 Å), 6 Sc at 3.20 to 3.55 Å and 3 Y (1 at 3.24 and 2 at 3.30 Å)", "Ni1": "5 Sc (1 at 2.63, 3 at 2.71 and 1 at 2.78 Å) and 3 Y (1 at 2.89 and 2 at 3.04 Å)", "Ni2": "1 Ni at 2.35 Å, 4 Sc (1 at 2.45, 1 at 2.60 and 2 at 2.84 Å) and 2 Y at 2.95 Å"}, "shortest_distances_of_other_pairs_Å": {"Y–Y": 3.98}, "lowest_mixture_of_other_formulas": [{"formula": "Sc2Ni", "space_group": "Pnma", "share_of_atoms": 0.5, "formation_energy_eV_per_atom": -0.337, "structure_is_by_analogy": true}, {"formula": "ScNi", "space_group": "Pm-3m", "share_of_atoms": 0.333, "formation_energy_eV_per_atom": -0.466, "structure_is_from": "the Materials Project"}, {"formula": "Y", "share_of_atoms": 0.167}], "energy_above_that_mixture_meV_per_atom": 100}, "notes_on_the_results": {"notes": ["Another structure of this formula, one from Alexandria in space group Pmc2_1, lies 48 meV per atom below the crystal. That structure has a formation energy of −0.272 eV per atom and 20.5 Å³ per atom, and is listed with 12 atoms in its primitive cell. On its own mesh of k-points, that structure's gap is zero in r²SCAN.", "No lower state came from starting with parallel or opposed spins. The first, coarse run had moments, which died in the relaxation."]}, "run_times": {"relaxation_and_ground_state": ["The learned potential PET-OMat, first guess at the structure, which DFT may not use (12 atoms): 10 s on 4 vCPUs (AMD EPYC).", "r²SCAN single point, 5 runs (12 atoms): from 25 s (160 k-points, light settings) to 35 s (45 k-points, spin-polarised) on 4 vCPUs (Intel Xeon), summing to 2.5 min.", "r²SCAN single point, 9 runs: from 8 s (12 atoms, 160 k-points, spin-polarised, light settings) to 1.7 min (24 atoms, 96 k-points, spin-polarised, light settings) on 16 vCPUs, summing to 6.8 min.", "r²SCAN relaxation, 2 runs (12 atoms, 200 k-points, spin-polarised, 6 steps): 69 to 80 s each on 16 vCPUs (Intel Xeon).", "r²SCAN single point with band energies (12 atoms, 200 k-points, bands at 282 k-points): 30 s on 16 vCPUs (Intel Xeon).", "Together these used 2.8 vCPU-hours."]}}